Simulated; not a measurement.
{"formula": "Tl2FeP2O6", "space_group": "C2/m", "property": "orbital make-up of the electronic states", "method": {"name": "r²SCAN+U (U = 2.5 eV on Fe), with Löwdin's projections of the states", "program": "our DFT code", "known_error": "In our tests on eleven compounds of Cr to Ni, VASP's U, which acts on other orbitals than our DFT code's, gave the d states 1 to 9 points more of the valence edge, in one made the lowest empty state another band's, and moved the d states' centre up by up to 0.4 eV and the anion's p down by up to 0.6 in the five where those were compared, while another choice of orbitals often changes a share by 10 to 60% of itself."}, "notes": ["Our DFT code projects the states on free atoms' orbitals, made orthogonal by Löwdin's method, and our own script averages over energy, so counts and shares are approximate.", "A shell's centre is the mean energy of the middle 80% of its filled states, over all its element's atoms, and its marks are the means around their 10% and 90% points. Its count includes its share of the bonds, so a formally empty shell has one too.", "What a shell has below the lowest energy that is counted, as in the 2s bands of N, O and F, is left out, so its count can be short.", "Energies are from the valence-band top, and states are counted down to −12 eV, or −17 for Tl 6s. A shell may have gaps between its marks, so its centre is a mean and needn't be a level. Weight in a distant band can pull a mark far out, and the centre too.", "The U lowers the filled states of the shell that it acts on and raises the empty ones, so these figures depend on its size.", "The shares of the highest filled and the lowest empty state are means over any states that are degenerate with them. Those within 0.3 eV can differ, since a flatter band nearby can outweigh that state.", "The rest of the states lies in shells that aren't named, such as most elements' outer s, or in no orbital, as between the atoms. Most metals' empty p shells aren't projected on, so their neighbours' counts and shares take in part of that weight.", "These states are calculated without spin–orbit coupling, which would split Tl 6p.", "The remaining notes are on the crystal's structure and ground state.", "In our tests on oxides, the gap in r²SCAN with a U missed measured ones by 0.5 eV on average, and was about as often too wide as too narrow.", "With spin–orbit coupling a gap in r²SCAN+U is usually too narrow, so it needn't be nearer the real one than the gap without.", "r²SCAN+U can choose the wrong magnetic order, or give one to a crystal that really has none."], "caution": "The crystal's structure or ground state is in some doubt; see the notes after the results.", "values": {"filled_shells": {"Tl 6s": {"electrons_per_atom": 1.9, "centre_eV": -3.43, "lower_mark_eV": -6.4, "upper_mark_eV": -1.3}, "Tl 6p": {"electrons_per_atom": 0.6, "centre_eV": -4.35, "lower_mark_eV": -7.2, "upper_mark_eV": -1.9}, "Fe 3d": {"electrons_per_atom": 6.1, "centre_eV": -3.34, "lower_mark_eV": -6.2, "upper_mark_eV": -0.3}, "P 3p": {"electrons_per_atom": 1.5, "centre_eV": -6.4, "lower_mark_eV": -9.7, "upper_mark_eV": -2.8}, "O 2p": {"electrons_per_atom": 5.0, "centre_eV": -4.07, "lower_mark_eV": -7.5, "upper_mark_eV": -1.7}}, "shares_within_0.3_eV_of_the_valence_band_top_percent": {"Fe 3d": 88, "O 2p": 10, "the rest": 2}, "shares_within_0.3_eV_of_the_conduction_band_bottom_percent": {"Fe 3d": 80, "Tl 6p": 9, "O 2p": 4, "P 3p": 2, "the rest": 5}, "shares_of_the_highest_filled_state_percent": {"Fe 3d": 85, "O 2p": 13, "Tl 6s": 1, "the rest": 1}, "shares_of_the_lowest_empty_state_percent": {"Fe 3d": 58, "Tl 6p": 27, "P 3p": 4, "O 2p": 2, "Tl 6s": 1, "the rest": 8}}, "structure": {"cell": {"a": 9.759, "b": 5.788, "c": 6.461, "beta": 122.18}, "sites": [["Tl", "4i", 0.2243, 0, 0.6721], ["Fe", "2a", 0, 0, 0], ["P", "4i", 0.4292, 0, 0.2975], ["O", "4i", 0.2507, 0, 0.2235], ["O", "8j", 0.0246, 0.2791, 0.7819]], "relaxed_in": "r²SCAN+U (U = 2.5 eV on Fe)", "starting_structure": "a calculated one from the Alexandria database"}, "ground_state": {"method": "r²SCAN+U", "program": "our DFT code", "energy_above_hull_meV_per_atom": 50, "magnetic_order": "antiferromagnetic"}, "notes_on_the_results": {"notes": ["The remaining notes are on the crystal's structure and ground state.", "The electrons with a U may settle in several states, and this is the lowest that a search found in this cell."]}, "run_times": {"this_property": ["Our DFT code, r²SCAN+U single point with density of states (22 atoms, 75 k-points, 605-point k-mesh for the density of states, spin-polarised): 74 s on 16 vCPUs (AMD EPYC)."]}}